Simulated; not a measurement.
{"formula": "CsFe2P6O18", "space_group": "C2/m", "property": "band gap", "method": {"name": "HSE06, without phonons or spin–orbit coupling", "program": "dft", "known_error": "In our tests HSE06 left no gap in two magnets that are measured to have one of about 1 eV or more."}, "notes": ["The calculation keeps the crystal's symmetry, so it could miss a gap that needs orbitals or charges to order, or atoms to pair.", "The remaining notes are on the crystal's structure and ground state.", "r²SCAN+U can choose the wrong magnetic order, or give one to a crystal that really has none."], "caution": "The crystal's structure or ground state is in some doubt; see the notes after the results.", "values": {"band_gap_eV": 0.0, "sizes_of_the_largest_moments_within_atomic_spheres_μB": {"Fe": 3.85}}, "structure": {"cell": {"a": 12.897, "b": 12.722, "c": 5.146, "beta": 111.23}, "sites": [["Cs", "2a", 0, 0, 0], ["Fe", "4f", 0.25, 0.25, 0.5], ["P", "4h", 0, 0.2515, 0.5], ["P", "8j", 0.165, 0.3822, 0.9299], ["O", "4i", 0.3688, 0, 0.1633], ["O", "8j", 0.0487, 0.3282, 0.76], ["O", "8j", 0.0919, 0.1911, 0.4578], ["O", "8j", 0.1859, 0.3704, 0.2324], ["O", "8j", 0.2466, 0.1526, 0.1751]], "relaxed_in": "r²SCAN+U (U = 2.5 eV on Fe)", "starting_structure": "a guess, made by putting other elements into another crystal's structure, and relaxing or resizing it with learned potentials"}, "ground_state": {"method": "r²SCAN+U", "program": "dft", "energy_above_hull_meV_per_atom": 0, "band_gap_eV": 0.0, "magnetic_order": "antiferromagnetic"}, "notes_on_the_results": {"notes": ["The bands touch, cross or nearly do, so any gap is under 0.05 eV.", "The band edges aren't followed once the gap has closed, so how far the bands overlap or have crossed is unknown.", "The remaining notes are on the crystal's structure and ground state.", "The ground state's Fermi level lies less than 0.1 eV above a gap of about 2.3 eV, with 2 electrons between them for every 54 atoms, and less than 0.1 eV below a gap of about 2.0 eV, with 2 holes between them for every 54 atoms. A functional without exact exchange, or a high symmetry, can spread out a carrier that the real crystal traps.", "The crystal comes out as a metal with its U, which suits insulators: a U favours moments, and an order of charges or orbitals that would open a gap can be missed."]}, "run_times": {"this_property": ["HSE06 single point with band energies, 2 runs (54 atoms, 18 k-points, bands at 6 k-points, spin-polarised): 2.2 to 2.6 min each on 32 vCPUs (Intel Xeon).", "PBEsol+U single point, 2 runs (54 atoms, 9 k-points, spin-polarised): 9 to 25 s each on 16 vCPUs (Intel Xeon).", "PBEsol+U search for the lowest filling of the orbitals (54 atoms, 9 k-points, spin-polarised, light settings): 4.9 min on 16 vCPUs (Intel Xeon).", "Together these used 4.1 vCPU-hours."]}}